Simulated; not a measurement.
{"material": "monolayer h-BN on ZrTe₂", "family": "monolayer boron nitride on conductors", "design": {"channel": "h-BN", "contact": "ZrTe2", "face": null}, "system": "monolayer h-BN on ZrTe₂", "channel": "h-BN", "contact": "ZrTe₂", "contact_structure": "1T", "contact_face": "(0001)", "method": "One unstrained sheet on a slab of the contact, relaxed in r²SCAN+rVV10 by our DFT code, with 0.1 eV of Gaussian smearing, from a structure that the learned potential PET-MAD had chosen and relaxed. The free sheet's HSE06 band edges, with spin–orbit shifts from r²SCAN in VASP, are placed by the electrostatic potential at the sheet's innermost atoms. The values are the cells' weighted mean.", "check_against_measurements": {"summary": "Against published spectra on nine clean conductors (graphite, and faces of Cu, Ni, Pt, Ir, Rh and Ru, such as those of Fernandez et al.), the hole barriers were all too low, by 0.49 eV on average. The change from one contact to another was 0.40 eV off (root mean square), against 0.93 for predicting no change, or 0.39 against 0.52 without Ni. Rh counts at the upper of its two bands, and Ru at an upper band that was read by eye from a figure of Brugger et al. (2008). With the value that they state, the change is 1.14 eV off, against 1.44. A tenth measured contact gave no result. The other properties, the metallic compounds and the layered conductors but graphite weren't compared. These figures are from single relaxations, with no second start close to the contact.", "properties": {"hole barrier": {"bar": "missed, with an error in a change of 1.14 eV if Ru counts at its source's own value, against a bar of 0.40 and 1.44 for predicting no change, though the least resolved change rests on the 0.40 eV that its upper band gives", "least_change_taken_as_resolved": "0.4 eV"}}}, "known_limit": "A grown sheet's large moiré, with its tightly and loosely bound regions, isn't represented. Free h-BN's calculated conduction edge lies at Γ and near the vacuum level, so it is probably a diffuse state outside the sheet, which a contact would move. It was shifted rigidly all the same. The barrier to the sheet's own band at K is about 0.5 eV higher.", "limits": "This is an ideal, clean and static contact to an undoped sheet, unlike a metal that is evaporated straight onto one. The free sheet's edges are moved rigidly, which leaves out the contact's screening of the gap and the mixing of their states. Barriers read from transistors can be far lower. Only pure Fe, Co and Ni have spin, and no charge density wave is looked for, though a contact's free top layer can relax into one. The sheet can shift one thin slab's work function by up to about 0.3 eV.", "definitions": "The electron barrier is the sheet's conduction edge less the Fermi level, and the hole barrier the Fermi level less its valence edge. The spacing is between the two facing planes of atoms. The work of separation parts the two without letting either relax.", "free_sheet": {"structure": "honeycomb", "lattice_A": [2.499, 2.499], "ionisation_energy_eV": 6.576, "electron_affinity_eV": 0.955}, "values": {"electron_barrier_eV": 3.839, "hole_barrier_eV": 1.782, "work_function_of_slab_underside_eV": 5.012, "vacuum_level_change_on_adding_sheet_eV": -0.171, "rigid_work_of_separation_J_per_m2": 0.244, "spacing_between_outer_planes_A": 3.593}, "cells": [{"contact_thickness": "2 layers", "contact_strains": [0.0325, -0.0332], "area_A2": 151.48, "weight": 1, "values": {"electron_barrier_eV": 3.839, "hole_barrier_eV": 1.782, "work_function_of_slab_underside_eV": 5.012, "vacuum_level_change_on_adding_sheet_eV": -0.171, "rigid_work_of_separation_J_per_m2": 0.244, "spacing_between_outer_planes_A": 3.593}, "largest_force_eV_per_A": 0.015, "structure_from_learned_potential": {"cell_A": [[-9.998, -4.329, 0.0], [4.999, -12.987, 0.0], [0.0, 0.0, 27.979]], "symbols": ["B", "N", "B", "N", "B", "N", "B", "N", "B", "N", "B", "N", "B", "N", "B", "N", "B", "N", "B", "N", "B", "N", "B", "N", "B", "N", "B", "N", "B", "N", "B", "N", "B", "N", "B", "N", "B", "N", "B", "N", "B", "N", "B", "N", "B", "N", "B", "N", "B", "N", "B", "N", "B", "N", "B", "N", "Te", "Te", "Te", "Te", "Te", "Te", "Te", "Te", "Te", "Te", "Te", "Zr", "Zr", "Zr", "Zr", "Zr", "Zr", "Zr", "Zr", "Zr", "Zr", "Zr", "Te", "Te", "Te", "Te", "Te", "Te", "Te", "Te", "Te", "Te", "Te", "Te", "Te", "Te", "Te", "Te", "Te", "Te", "Te", "Te", "Te", "Te", "Zr", "Zr", "Zr", "Zr", "Zr", "Zr", "Zr", "Zr", "Zr", "Zr", "Zr", "Te", "Te", "Te", "Te", "Te", "Te", "Te", "Te", "Te", "Te", "Te"], "positions_A": [[-4.526, -29.65, 20.938], [-4.525, -28.207, 20.936], [-5.775, -27.486, 20.943], [-5.775, -26.042, 20.94], [-7.024, -25.321, 20.93], [-7.025, -23.878, 20.929], [-8.275, -23.157, 20.936], [-8.275, -21.714, 20.942], [-9.524, -20.993, 20.947], [-9.524, -19.549, 20.932], [-2.026, -29.651, 20.96], [-2.026, -28.208, 20.957], [-3.275, -27.487, 20.94], [-3.276, -26.043, 20.94], [-4.526, -25.321, 20.95], [-4.526, -23.878, 20.979], [-5.775, -23.156, 20.948], [-5.775, -21.714, 20.945], [-7.025, -20.992, 20.936], [-7.026, -19.549, 20.94], [-8.274, -18.827, 20.94], [-8.275, -17.384, 20.96], [-0.776, -27.486, 20.932], [-0.776, -26.042, 20.917], [-2.026, -25.321, 20.928], [-2.027, -23.878, 20.943], [-3.276, -23.157, 20.954], [-3.275, -21.714, 20.948], [-4.525, -20.993, 20.931], [-4.526, -19.549, 20.915], [-5.776, -18.828, 20.935], [-5.776, -17.385, 20.966], [1.723, -27.486, 20.938], [1.722, -26.043, 20.956], [0.473, -25.32, 20.938], [0.473, -23.878, 20.957], [-0.777, -23.157, 20.941], [-0.776, -21.714, 20.934], [-2.026, -20.992, 20.938], [-2.026, -19.548, 20.946], [-3.276, -18.827, 20.928], [-3.276, -17.384, 20.938], [-4.526, -16.663, 20.944], [-4.526, -15.22, 20.936], [2.972, -25.321, 20.945], [2.973, -23.879, 20.964], [1.724, -23.158, 20.949], [1.724, -21.714, 20.934], [0.474, -20.993, 20.935], [0.473, -19.549, 20.952], [-0.776, -18.827, 20.957], [-0.776, -17.384, 20.978], [-2.026, -16.664, 20.949], [-2.026, -15.22, 20.937], [-0.776, -14.499, 20.928], [-0.777, -13.055, 20.928], [-0.024, -0.137, 17.469], [-1.842, -3.679, 17.461], [0.43, -6.821, 17.47], [2.705, -9.968, 17.469], [-5.933, -4.068, 17.471], [-3.658, -7.215, 17.468], [-1.394, -10.365, 17.469], [0.882, -13.518, 17.47], [-7.759, -7.61, 17.465], [-5.48, -10.764, 17.466], [-3.206, -13.906, 17.468], [-1.979, -1.409, 15.704], [-3.798, -4.951, 15.701], [-1.522, -8.1, 15.702], [0.749, -11.247, 15.711], [-7.884, -5.344, 15.701], [-5.614, -8.493, 15.71], [-3.342, -11.642, 15.701], [-1.071, -14.791, 15.702], [0.294, -4.56, 15.697], [2.565, -7.705, 15.699], [-5.159, -15.186, 15.705], [0.15, -2.287, 13.928], [-1.669, -5.832, 13.925], [0.604, -8.982, 13.929], [2.875, -12.126, 13.931], [-5.758, -6.226, 13.928], [-3.487, -9.372, 13.93], [-1.211, -12.52, 13.93], [-3.94, -2.681, 13.928], [-7.572, -9.765, 13.926], [-5.303, -12.917, 13.928], [-3.032, -16.063, 13.927], [0.0, 0.0, 10.548], [-1.818, -3.542, 10.548], [0.454, -6.69, 10.548], [2.727, -9.839, 10.548], [-5.908, -3.936, 10.548], [-3.636, -7.084, 10.548], [-1.363, -10.232, 10.548], [0.909, -13.381, 10.548], [-7.726, -7.478, 10.548], [-5.453, -10.626, 10.548], [-3.181, -13.774, 10.548], [-1.969, -1.312, 8.775], [-3.787, -4.854, 8.775], [-1.515, -8.002, 8.775], [0.757, -11.151, 8.775], [-7.877, -5.247, 8.775], [-5.605, -8.396, 8.775], [-3.333, -11.544, 8.775], [-1.06, -14.693, 8.775], [0.303, -4.46, 8.775], [2.575, -7.609, 8.775], [-5.15, -15.086, 8.775], [0.152, -2.23, 7.0], [-1.666, -5.772, 7.0], [0.606, -8.921, 7.0], [2.878, -12.069, 7.0], [-5.756, -6.166, 7.0], [-3.484, -9.314, 7.0], [-1.212, -12.463, 7.0], [-3.938, -2.624, 7.0], [-7.574, -9.708, 7.0], [-5.302, -12.856, 7.0], [-3.03, -16.005, 7.0]]}, "structure_after_dft": {"cell_A": [[-9.998, -4.329, 0.0], [4.999, -12.987, 0.0], [0.0, 0.0, 27.979]], "symbols": ["B", "N", "B", "N", "B", "N", "B", "N", "B", "N", "B", "N", "B", "N", "B", "N", "B", "N", "B", "N", "B", "N", "B", "N", "B", "N", "B", "N", "B", "N", "B", "N", "B", "N", "B", "N", "B", "N", "B", "N", "B", "N", "B", "N", "B", "N", "B", "N", "B", "N", "B", "N", "B", "N", "B", "N", "Te", "Te", "Te", "Te", "Te", "Te", "Te", "Te", "Te", "Te", "Te", "Zr", "Zr", "Zr", "Zr", "Zr", "Zr", "Zr", "Zr", "Zr", "Zr", "Zr", "Te", "Te", "Te", "Te", "Te", "Te", "Te", "Te", "Te", "Te", "Te", "Te", "Te", "Te", "Te", "Te", "Te", "Te", "Te", "Te", "Te", "Te", "Zr", "Zr", "Zr", "Zr", "Zr", "Zr", "Zr", "Zr", "Zr", "Zr", "Zr", "Te", "Te", "Te", "Te", "Te", "Te", "Te", "Te", "Te", "Te", "Te"], "positions_A": [[-4.521, -29.65, 20.953], [-4.522, -28.207, 20.95], [-5.772, -27.485, 20.955], [-5.771, -26.042, 20.951], [-7.021, -25.321, 20.946], [-7.021, -23.877, 20.948], [-8.271, -23.156, 20.956], [-8.271, -21.713, 20.961], [-9.521, -20.992, 20.966], [-9.52, -19.549, 20.95], [-2.022, -29.65, 20.973], [-2.022, -28.207, 20.965], [-3.272, -27.485, 20.951], [-3.272, -26.042, 20.95], [-4.522, -25.32, 20.961], [-4.522, -23.878, 20.989], [-5.771, -23.156, 20.967], [-5.771, -21.713, 20.966], [-7.021, -20.992, 20.957], [-7.021, -19.548, 20.961], [-8.271, -18.827, 20.958], [-8.271, -17.384, 20.971], [-0.772, -27.486, 20.95], [-0.772, -26.042, 20.941], [-2.022, -25.32, 20.946], [-2.022, -23.878, 20.956], [-3.272, -23.156, 20.97], [-3.272, -21.713, 20.966], [-4.522, -20.992, 20.957], [-4.522, -19.548, 20.945], [-5.772, -18.827, 20.96], [-5.772, -17.384, 20.98], [1.727, -27.485, 20.956], [1.727, -26.042, 20.974], [0.478, -25.32, 20.962], [0.478, -23.878, 20.972], [-0.772, -23.156, 20.956], [-0.772, -21.713, 20.952], [-2.022, -20.991, 20.957], [-2.022, -19.548, 20.964], [-3.272, -18.827, 20.952], [-3.272, -17.384, 20.956], [-4.522, -16.662, 20.96], [-4.522, -15.219, 20.953], [2.976, -25.32, 20.966], [2.977, -23.878, 20.977], [1.727, -23.156, 20.966], [1.727, -21.713, 20.95], [0.477, -20.991, 20.953], [0.477, -19.548, 20.968], [-0.772, -18.827, 20.974], [-0.772, -17.384, 20.99], [-2.022, -16.662, 20.964], [-2.022, -15.219, 20.953], [-0.772, -14.498, 20.947], [-0.773, -13.054, 20.947], [-0.035, -0.14, 17.369], [-1.854, -3.683, 17.368], [0.419, -6.834, 17.365], [2.69, -9.977, 17.365], [-5.944, -4.075, 17.366], [-3.669, -7.226, 17.367], [-1.398, -10.372, 17.366], [0.871, -13.522, 17.366], [-7.762, -7.618, 17.367], [-5.491, -10.768, 17.366], [-3.215, -13.917, 17.366], [-1.99, -1.406, 15.598], [-3.807, -4.949, 15.597], [-1.535, -8.097, 15.593], [0.738, -11.245, 15.595], [-7.897, -5.341, 15.595], [-5.625, -8.49, 15.597], [-3.352, -11.639, 15.597], [-1.08, -14.787, 15.592], [0.283, -4.555, 15.596], [2.555, -7.703, 15.592], [-5.171, -15.181, 15.597], [0.142, -2.291, 13.829], [-1.675, -5.833, 13.827], [0.597, -8.983, 13.824], [2.87, -12.131, 13.828], [-5.764, -6.227, 13.828], [-3.494, -9.376, 13.827], [-1.221, -12.523, 13.826], [-3.946, -2.685, 13.827], [-7.583, -9.767, 13.826], [-5.309, -12.918, 13.827], [-3.04, -16.066, 13.826], [0.0, 0.0, 10.625], [-1.818, -3.542, 10.625], [0.454, -6.69, 10.625], [2.727, -9.839, 10.625], [-5.908, -3.936, 10.625], [-3.636, -7.084, 10.625], [-1.363, -10.232, 10.625], [0.909, -13.381, 10.625], [-7.726, -7.478, 10.625], [-5.453, -10.626, 10.625], [-3.181, -13.774, 10.625], [-1.969, -1.312, 8.854], [-3.787, -4.854, 8.854], [-1.515, -8.002, 8.854], [0.757, -11.151, 8.854], [-7.877, -5.247, 8.854], [-5.605, -8.396, 8.854], [-3.333, -11.544, 8.854], [-1.06, -14.693, 8.854], [0.303, -4.46, 8.854], [2.575, -7.609, 8.854], [-5.15, -15.086, 8.854], [0.152, -2.23, 7.077], [-1.666, -5.772, 7.077], [0.606, -8.921, 7.077], [2.878, -12.069, 7.077], [-5.756, -6.166, 7.077], [-3.484, -9.314, 7.077], [-1.212, -12.463, 7.077], [-3.938, -2.624, 7.077], [-7.574, -9.708, 7.077], [-5.302, -12.856, 7.077], [-3.03, -16.005, 7.077]]}}], "run_times": ["starting structure from the learned potential PET-MAD (122 atoms): 38 s on 16 vCPUs (AMD EPYC).", "r²SCAN+rVV10 relaxation in our DFT code (122 atoms): 235 s on 60 vCPUs (AMD EPYC).", "r²SCAN+rVV10 single point in our DFT code (122 atoms): 144 s on 60 vCPUs (AMD EPYC).", "r²SCAN+rVV10 single points on the whole and its two parts in our DFT code (122 atoms): 469 s on 60 vCPUs (AMD EPYC)."]}